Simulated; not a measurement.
{"formula": "Sr4Al6O12(SO4)", "space_group": "I-43m", "property": "refractive index and optical absorption", "method": {"name": "r²SCAN by independent particles, moved to HSE06's gap, without excitons, local fields, phonons or spin–orbit coupling", "program": "dft", "known_error": "In our tests on 54 crystals with direct gaps over 1.2 eV, it missed the refractive index measured below the gap by 3% on average, while Abbe numbers were about a quarter too high, and absorption near the edge was often only half the measured."}, "notes": ["The onsets share the error of HSE06's gap. In our tests on 19 crystals other than halides to which it gave over 6 eV, HSE06 missed the measured gap, mostly an edge of absorption, by 0.65 eV on average, and was usually too narrow.", "The remaining notes are on the crystal's structure and ground state.", "A real form can lie above another if it is made at high pressure or temperature. DFT can also misrank two forms, as r²SCAN puts rutile above anatase, and hcp Co above bcc.", "The gap in r²SCAN is typically 20 to 30% too narrow, by our tests."], "caution": "The crystal's structure or ground state is in some doubt; see the notes after the results.", "structure": {"cell": {"a": 9.331}, "sites": [["Sr", "8c", 0.1966, 0.1966, 0.1966], ["Al", "12d", 0.25, 0.5, 0], ["S", "2a", 0, 0, 0], ["O", "8c", 0.4081, 0.4081, 0.4081], ["O", "24g", 0.153, 0.153, 0.454]], "relaxed_in": "r²SCAN", "starting_structure": "a calculated one from the Open Quantum Materials Database"}, "values": {"refractive_index_at_long_wavelengths": 1.58, "electronic_permittivity": 2.49, "refractive_index_at_589_nm": 1.59, "abbe_number": 65, "onset_of_direct_absorption_at_1_per_μm_eV": 6.9, "onset_above_band_gap_eV": 0.78, "onset_of_direct_absorption_at_10_per_μm_eV": 7.73, "direct_absorption_at_589_nm_per_μm": 0, "efficiency_of_an_ideal_solar_cell_0.5_μm_thick_by_direct_absorption_percent": 0.0}, "ground_state": {"method": "r²SCAN", "program": "dft", "energy_above_hull_meV_per_atom": 23, "magnetic_order": "none"}, "notes_on_the_results": {"notes": ["Every transition is moved up by 1.08 eV, which makes the least direct gap 6.14 eV, as in HSE06. That is also its band gap, to within 0.02 eV.", "The transition across r²SCAN's least direct gap, at Γ, is forbidden or nearly so: its Kane energy 2|p|²/m is under 0.01 eV. The first transition at that point whose mean Kane energy is 1 eV or more lies 0.72 eV higher.", "Direct absorption that is under 1 per μm, but can still matter in a thick piece, begins at the least direct gap of 6.14 eV.", "Up to 13 eV, the mean ε₂, smoothed by 0.1 eV, has a peak of 4.6 at 10.6 eV.", "The remaining notes are on the crystal's structure and ground state.", "The crystal lies 23 meV per atom above another structure of this formula, in space group Aem2."]}, "run_times": {"this_property": ["HSE06 single point with band energies (27 atoms, 3×3×3 k-mesh, bands at 4 k-points): 59 s on 16 vCPUs (AMD EPYC).", "r²SCAN single point with independent-particle optics (27 atoms, 4×4×4 k-mesh, 185 bands, k·p interpolation between the k-points): 59 s on 4 vCPUs (AMD EPYC).", "r²SCAN single point with independent-particle optics (27 atoms, 4×4×4 k-mesh, 1 k-point for the optics, 73 empty bands): 24 s on 4 vCPUs (AMD EPYC).", "Together these used 21 vCPU-minutes."]}}